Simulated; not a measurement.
{"formula": "Mn3B4", "space_group": "Immm", "property": "the formation energy and the cohesive energy", "method": {"name": "the RPA on formation and cohesion, starting from the crystal as relaxed in r²SCAN", "program": "VASP 6.6.1", "as_run": ["VASP calculated the energy by the RPA, with exact exchange, on r²SCAN's orbitals, for the structure that r²SCAN relaxed, and moved no atom."], "by_quantity": ["formation energy: RPA; from α-Mn", "cohesive energy: RPA"], "in_general": "Exact exchange plus correlation in the random-phase approximation (RPA), on r²SCAN's orbitals, for the relaxed crystal, its elements and most free atoms, without vibrations. It takes metals and magnets. In our tests it missed 41 measured formation enthalpies by 0.05 eV per atom on average, and r²SCAN by 0.07. Twelve light insulators' cohesive energies were 0.1 to 0.4 eV per atom below the measurements in Goldzak et al. (2022). VASP gives the exchange and correlation energies. In a second check, our DFT code repeats them for the crystal and most elements, but no free atom. Our own scripts combine and extrapolate runs with several cutoffs, k-meshes, boxes and frozen cores.", "caveats": ["In our two tests on magnetic alloys the RPA was no surer than r²SCAN: both came within 0.02 eV per atom of CoPt's measured formation enthalpy, and bound FePt about 0.1 too strongly.", "The error is judged from the changes with the k-mesh and from tests against a second program. The cohesive energy's error also has an allowance for the free atoms, which is largest, and partly a guess, for an open d shell. Both errors leave out the RPA's own error.", "The RPA's orbitals, r²SCAN's and not PBEsol's, were chosen here partly because they matched measured energies and volumes slightly better, in tests that may have included this crystal."]}, "notes": ["VASP calculated the energy by the RPA, with exact exchange, on r²SCAN's orbitals, for the structure that r²SCAN relaxed, and moved no atom.", "In our two tests on magnetic alloys the RPA was no surer than r²SCAN: both came within 0.02 eV per atom of CoPt's measured formation enthalpy, and bound FePt about 0.1 too strongly.", "Each code has its own such shift, which cancels in a formation energy as far as the atoms keep their elements' moments.", "The error is judged from the changes with the k-mesh and from tests against a second program. The cohesive energy's error also has an allowance for the free atoms, which is largest, and partly a guess, for an open d shell. Both errors leave out the RPA's own error. The calculations went as far as 125 k-points for Mn₃B₄, with reduced cutoffs on the finest mesh."], "structure": {"cell": {"a": 2.943, "b": 3.004, "c": 12.876}, "sites": [["Mn", "2a", 0, 0, 0], ["Mn", "4j", 0.5, 0, 0.1873], ["B", "4i", 0, 0, 0.4334], ["B", "4j", 0.5, 0, 0.3585]], "relaxed_in": "r²SCAN", "starting_structure": "a measured one from the Crystallography Open Database"}, "values": {"formation_energy_by_the_RPA_in_eV_per_atom": "-0.35 (from α-Mn)", "cohesive_energy_by_the_RPA_in_eV_per_atom": 4.6}, "notes_on_the_results": {"notes": ["Formation energy by the RPA: −0.35 ± 0.04 eV per atom, from α-Mn (space group I-43m) and α-rhombohedral B (space group R-3m), whose energies were found beforehand. That form of Mn is over our size limit for this set-up of the RPA, so its energy is taken as that of antiferromagnetic γ-Mn (space group I4/mmm), less the 64 meV per atom by which PBE puts that above it. r²SCAN makes the moments of metallic Mn too large, so the magnetic part of its energy is the RPA's on PBEsol's orbitals, which in VASP lowers the metal's energy by 0.03 eV for each Mn atom. Solid B is as r²SCAN+rVV10 relaxed it, and Mn as PBE did.", "r²SCAN itself gives a formation energy of −0.393 eV per atom, from antiferromagnetic δ-Mn (space group Im-3m, lower in r²SCAN than its usual form). From the RPA's forms of the elements it would give about −0.44.", "Cohesive energy by the RPA: 4.60 ± 0.07 eV per atom, from free atoms, without zero-point motion. For comparison, it gives 2.46 for α-Mn and 5.59 for α-rhombohedral B, in eV per atom.", "r²SCAN itself gives a cohesive energy of 5.31 eV per atom.", "Mn₃B₄ was run with spin, in the magnetic order that it was relaxed in, and r²SCAN's orbitals give it up to 2.5 μB on an atom.", "The energy of Mn₃B₄ is lowered by an estimated 0.01 eV per atom, in step with its pure elements' when their magnetism is taken from PBEsol's orbitals, which give truer moments."], "on_the_method": {"uncertainty_of_the_calculation": {"formation energy": "0.04 eV per atom", "cohesive energy": "0.07 eV per atom"}}}, "run_times": {"this_calculation": ["Choice of k-meshes: 1 s on 4 vCPUs (AMD EPYC).", "VASP, r²SCAN ground state, 2 runs (7 atoms, spin-polarised): 20 s (9 k-points) and 96 min (24×24×24 k-mesh) on 16 vCPUs.", "VASP, RPA@r²SCAN total energy with its ground state (7 atoms, 9 k-points, 460 eV cutoff, all bands, 307 eV response cutoff, spin-polarised): 7.8 min on 16 vCPUs (AMD EPYC).", "VASP, RPA@r²SCAN total energy at reduced cutoffs with its ground state (7 atoms, 9 k-points, 380 eV cutoff, bands to 220 eV, 150 eV response cutoff, spin-polarised): 68 s on 16 vCPUs (AMD EPYC).", "VASP, RPA@r²SCAN total energy at reduced cutoffs with its ground state, 2 runs (7 atoms, 380 eV cutoff, bands to 220 eV, 150 eV response cutoff, spin-polarised): 8.3 min (4×4×4 k-mesh) and 28 min (5×5×5 k-mesh) on 32 vCPUs (AMD EPYC).", "Together these used 47 vCPU-hours."]}}